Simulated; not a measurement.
{"formula": "Sc2FeRhGa4", "space_group": "Amm2", "property": "plasma frequency and Fermi velocity", "method": {"name": "r²SCAN", "program": "The DFT code and BoltzTraP2 26.3.1", "known_error": "In our tests on 28 metals, its plasma frequencies missed the measured ones by 13% in the median and were mostly too high, most of all in the magnets Fe and FeSn, at 1.7 and 2.6 times the measured."}, "notes": ["BoltzTraP2 interpolated the bands from 1636 irreducible k-points. The sums over the Fermi surface are at 300 K, without spin–orbit coupling, averaged over magnetic domains. The plasma frequency is Drude's, unscreened. All electrons are taken to have one mean free path λ, which isn't calculated. Correlations that make electrons heavier are left out.", "These are the figures of the magnetic order that is given, and can change much with that order.", "The remaining notes are on the crystal's structure and ground state.", "r²SCAN puts the magnetic metals Cr, Fe and Co too low in energy beside many of their compounds, so one that has been made can seem unstable, most of all where that element is among its competing phases.", "r²SCAN can give a metal moments that are too large, or that the real one lacks, and can choose the wrong order."], "caution": "The crystal's structure or ground state is in some doubt; see the notes after the results.", "structure": {"cell": {"a": 6.309, "b": 4.194, "c": 9.851}, "sites": [["Sc", "2a", 0, 0, 0], ["Sc", "2b", 0.5, 0, 0.1628], ["Fe", "2a", 0, 0, 0.29], ["Rh", "2b", 0.5, 0, 0.8795], ["Ga", "4c", 0.1973, 0, 0.712], ["Ga", "4c", 0.2979, 0, 0.4533]], "relaxed_in": "r²SCAN", "starting_structure": "a calculated one from the Open Quantum Materials Database"}, "values": {"plasma_frequency_eV": 2.38, "rms_fermi_velocity_1e5_m_per_s": 3.13, "resistivity_times_mean_free_path_1e-16_ohm_m2": 28.7, "lowest_plasma_frequency_eV": 2.05, "highest_plasma_frequency_eV": 2.73, "resistivity_times_mean_free_path_along_best_axis_1e-16_ohm_m2": 21.2, "resistivity_times_mean_free_path_along_worst_axis_1e-16_ohm_m2": 37.0}, "ground_state": {"method": "r²SCAN", "program": "dft", "energy_above_hull_meV_per_atom": 93, "magnetic_order": "antiferromagnetic"}, "notes_on_the_results": {"notes": ["The plasma frequency is 2.73 eV along c, 2.31 along b and 2.05 along a, with a root mean square of 2.38. On their own k-mesh, these sums have 0.36 states per eV and atom at the Fermi level.", "The resistivity times λ is 21.2 × 10⁻¹⁶ Ω m² along c, 33.1 along b and 37.0 along a, with a harmonic mean of 28.7.", "The remaining notes are on the crystal's structure and ground state.", "In its magnetic order, a distortion strains the crystal by up to 1.3% and shifts atoms by up to 0.07 Å, which is averaged out in the structure that is given."]}, "run_times": {"this_property": ["r²SCAN single point with band energies, 9 runs (16 atoms, 350 k-points, spin-polarised): from 73 s (bands at 84 k-points) to 3.1 min (bands at 545 k-points) on 16 vCPUs, summing to 22 min.", "BoltzTraP2, band interpolation and Boltzmann transport, 4 runs (16 atoms, 14 bands): from 3 s (84 irreducible k-points) to 14 s (1,636 irreducible k-points) on 4 vCPUs, summing to 23 s.", "Together these used 5.8 vCPU-hours."]}}